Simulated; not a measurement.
{"formula": "Ba2Cu2FeF12", "space_group": "P-1", "property": "surface energy and work function", "of": {"face": "(0 1 0)", "termination": "half a plane of F, with half a plane of F at 0.55 Å, half a plane of Fe at 0.68 Å, half a plane of F at 0.82 Å, half a plane of F at 1.37 Å and F at 1.63 Å beneath it as cut"}, "method": {"name": "r²SCAN on a slab", "program": "dft", "known_error": "In our r²SCAN tests on four faces of Fe and Ni, work functions were 0.25 to 1.0 eV too low, and Fe's mean surface energy matched measurement; other magnets' are untested."}, "notes": ["The slab was started in the crystal's magnetic order, and no other was tried at the face.", "The surface stress is rough: in our test on one face of a metal, it went from 0.8 to 1.9 N/m with the mesh and the thickness.", "The moments are sizes, for each element's outermost atoms, however deep those lie. Each is within a sphere whose radius is about 0.4 of its atom's shortest bond, so a change in that bond at the face changes the value by that alone.", "The cut isn't flat, but goes round some atoms.", "The cut breaks 13.6 Ba–F (2.82 to 3.13 Å), 5.4 Cu–F (1.97 Å) and 2.7 Fe–F (1.89 Å) bonds per nm², for the two new faces together.", "The slab's atoms weren't shaken in DFT, so any distortion that orders the orbitals at the face may have been missed. In our tests with a U on six faces whose ions have a choice of orbitals, shaking lowered two surface energies, by 12 and 23%.", "The slab is bare and stoichiometric. A learned potential (PET-OMat) chose its cut and starting positions, from which r²SCAN relaxed it, with its middle held. A reconstruction may have been missed, and no other thickness was tried.", "The remaining notes are on the crystal's structure and ground state.", "r²SCAN can choose the wrong magnetic order, or give one to a crystal that really has none."], "caution": "Some of these results are doubtful; see the notes after them.", "values": {"surface_energy_J_per_m2": 0.64, "work_function_eV": 7.13, "tensile_surface_stress_averaged_over_directions_N_per_m": 0.5, "outer_atoms_move_out_from_slab_middle_A": {"F": -0.24}, "moment_within_spheres_of_topmost_atoms_μB": {"Fe": 3.72, "Cu": 0.95}, "their_moment_within_spheres_in_the_crystal_μB": {"Fe": 3.94, "Cu": 0.99}}, "structure": {"cell": {"a": 5.318, "b": 6.864, "c": 7.358, "alpha": 64.83, "beta": 70.17, "gamma": 73.85}, "sites": [["Ba", "2i", 0.2084, 0.2946, 0.2666], ["Cu", "2i", 0.4409, 0.7243, 0.3353], ["Fe", "1a", 0, 0, 0], ["F", "2i", 0.0424, 0.7158, 0.0029], ["F", "2i", 0.097, 0.8883, 0.2636], ["F", "2i", 0.2551, 0.467, 0.5423], ["F", "2i", 0.3262, 0.8458, 0.5389], ["F", "2i", 0.3756, 0.0214, 0.8477], ["F", "2i", 0.4754, 0.4007, 0.8616]], "relaxed_in": "r²SCAN", "starting_structure": "a guess, made by putting other elements into another crystal's structure, and relaxing or resizing it with learned potentials", "slab": {"atoms": 68, "thickness_A": 12.3, "surface_cell": {"a": 5.32, "b": 13.85, "gamma": 88.7}}}, "ground_state": {"method": "r²SCAN", "program": "dft", "energy_above_hull_meV_per_atom": 0, "magnetic_order": "antiferromagnetic", "kind_of_order_is_decided_in_this_method": false}, "notes_on_the_results": {"notes": ["Relaxing forms new Cu–F bonds of 1.89 Å in place of severed ones.", "It moves F atoms by up to 1.1 Å, so the values are of a face that has rearranged, and may no longer end as it was cut.", "In r²SCAN+U (U = 2.5 eV on Fe) the crystal has a gap of 0.14 eV. Here it's relaxed and cut without the U, which our slabs keep only for closed shells, or for magnets with a clear gap. The slab's d or f electrons may still have settled in other orbitals than the crystal's, which isn't checked directly.", "Another cut of this face gives 0.64 J/m².", "The remaining notes are on the crystal's structure and ground state.", "The magnetic order is undecided, since the lowest states are too close to rank with confidence.", "Without a U, the gap in r²SCAN of a compound with moments on an open d shell can be several times too narrow."]}, "run_times": {"this_property": ["The learned potential PET-OMat, first guess at the structure, which DFT may not use (34 atoms): 11 s on 4 vCPUs (AMD EPYC).", "The learned potential PET-OMat, screening and relaxations of candidate slabs, 4 runs: from 2.1 min (at most 96 atoms, 1 face) to 6.9 min (at most 150 atoms, 8 faces) on 16 vCPUs (AMD EPYC), summing to 16 min.", "r²SCAN relaxation in a fixed cell, 4 runs (spin-polarised, cell with vacuum): from 6.4 min (68 atoms, 21 k-points, 6 steps) to 14 min (102 atoms, 15 k-points, 9 steps) on 16 vCPUs (Intel Xeon), summing to 35 min.", "r²SCAN single point, 7 runs (spin-polarised): from 5.1 min (34 atoms, 605 k-points) to 13 min (102 atoms, 28 k-points, cell with vacuum) on 16 vCPUs (Intel Xeon), summing to 61 min.", "r²SCAN single point with band energies (102 atoms, 28 k-points, bands at 17 k-points, spin-polarised, cell with vacuum): 13 min on 16 vCPUs (Intel Xeon).", "Together these used 34 vCPU-hours.", "These runs were for 4 cuts of its faces together."]}}